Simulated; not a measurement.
{"formula": "Ni2NbSn", "space_group": "Fm-3m", "property": "relaxed structure and ground state", "method": {"name": "rVV10", "program": "VASP 6.6.1", "in_general": "The crystal is relaxed with density functional theory in VASP, a plane-wave PAW code, using rVV10, a nonlocal van der Waals functional, with spin. DFT starts from a learned potential's guess (PET-MAD or PET-OMat) where that lies near the starting structure, and from the starting structure too where the guess goes far. A few collinear magnetic orders are tried wherever a moment survives, and the relaxation keeps the starting symmetry unless such an order lowers it. All this is at 0 K, for perfectly ordered crystals, without zero-point energy, spin–orbit coupling or a Hubbard U. VASP gives the energies, forces and stresses, and our own optimiser moves the atoms and the cell, with the stress corrected for the finite cutoff."}, "values": {"volume_Å3_per_atom": 15.17, "density_g_per_cm3": 9.0, "formation_energy_eV_per_atom": -0.164, "band_gap_eV": 0.0, "magnetic_order": "none"}, "structure": {"cell": {"a": 6.238}, "sites": [["Ni", "8c", 0.25, 0.25, 0.25], ["Nb", "4a", 0, 0, 0], ["Sn", "4b", 0.5, 0.5, 0.5]], "relaxed_in": "rVV10", "starting_structure": "a measured one from the Crystallography Open Database", "before_relaxation": {"space_group": "Fm-3m", "cell": {"a": 6.179}, "sites": [["Ni", "8c", 0.25, 0.25, 0.25], ["Nb", "4a", 0, 0, 0], ["Sn", "4b", 0.5, 0.5, 0.5]]}}, "measured": ["Measured at an unlisted temperature: a = 6.179 Å (Wernick et al., Materials Letters 2, 90, 1983; COD 1539316). The relaxed volume is 2.9% larger."], "notes_on_the_results": {"notes": ["Relaxed Ni₂NbSn: space group Fm-3m, 4 atoms in the primitive cell, 15.17 Å³ per atom, 9.00 g/cm³", "Neighbours: Ni has 4 Nb at 2.70 Å, 4 Sn at 2.70 Å and 6 Ni at 3.12 Å. Nb has 8 Ni at 2.70 Å and 6 Sn at 3.12 Å. Sn has 8 Ni at 2.70 Å and 6 Nb at 3.12 Å.", "Formation energy: −0.164 eV per atom, from ferromagnetic fcc Ni (space group Fm-3m), bcc Nb (space group Im-3m) and grey Sn (space group Fd-3m).", "Magnetism: no moments. No lower state came from starting with parallel or opposed spins.", "Band gap (rVV10): none, so it is a metal. The density of states at the Fermi level, averaged over about 0.1 eV, is 0.61 per eV per atom."]}, "run_times": {"this_calculation": ["VASP, rVV10 single point, 9 runs (light settings): from 27 s (4 atoms, 432 k-points) to 4.2 min (8 atoms, 256 k-points, spin-polarised) on 16 vCPUs, summing to 12 min.", "The learned potential PET-OMat, finite-difference Hessian to precondition DFT's relaxation, 2 runs (4 atoms): 10 to 11 s each on 4 vCPUs (Intel Xeon).", "VASP, rVV10 relaxation, 2 runs (4 atoms, 3 steps): 1.7 min (7×7×7 k-mesh) and 2.6 min (12×12×12 k-mesh) on 16 vCPUs (Intel Xeon).", "VASP, rVV10 single point with band energies (4 atoms, 9×9×9 k-mesh, bands at 72 k-points): 81 s on 16 vCPUs (AMD EPYC).", "Together these used 4.8 vCPU-hours."]}}